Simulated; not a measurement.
{"formula": "MgIn2O4", "space_group": "Cm", "property": "band gap", "method": {"name": "HSE06, without phonons or spin–orbit coupling, but for the values that name the coupling", "program": "dft", "known_error": "In our tests on 31 oxides and halides of Zn, Cd, Ga, In, Ge, Sn or Sb, HSE06's gap was nearly always narrower than the measured one, by 0.55 eV on average."}, "structure": {"cell": {"a": 10.82, "b": 6.356, "c": 25.833, "beta": 98.26}, "sites": [["Mg", "2a", 0, 0, 0], ["Mg", "2a", 0.002, 0, 0.4984], ["Mg", "2a", 0.0722, 0, 0.7251], ["Mg", "2a", 0.1995, 0, 0.5983], ["Mg", "2a", 0.2004, 0, 0.0998], ["Mg", "2a", 0.4008, 0, 0.1996], ["Mg", "2a", 0.6013, 0, 0.2993], ["Mg", "2a", 0.5995, 0, 0.8013], ["Mg", "2a", 0.8017, 0, 0.399], ["Mg", "2a", 0.7997, 0, 0.9007], ["In", "2a", 0.1275, 0, 0.8735], ["In", "2a", 0.2729, 0, 0.3254], ["In", "2a", 0.3309, 0, 0.4736], ["In", "2a", 0.4019, 0, 0.7017], ["In", "2a", 0.4711, 0, 0.9265], ["In", "2a", 0.5287, 0, 0.0736], ["In", "2a", 0.6737, 0, 0.5247], ["In", "2a", 0.7327, 0, 0.6757], ["In", "2a", 0.8719, 0, 0.1257], ["In", "2a", 0.9296, 0, 0.2732], ["In", "4b", 0.0518, 0.25, 0.399], ["In", "4b", 0.1508, 0.2501, 0.1995], ["In", "4b", 0.2497, 0.2496, 1], ["In", "4b", 0.3491, 0.2505, 0.8009], ["In", "4b", 0.4545, 0.2544, 0.5988], ["O", "2a", 0.052, 0, 0.6454], ["O", "2a", 0.0634, 0, 0.1503], ["O", "2a", 0.1395, 0, 0.4487], ["O", "2a", 0.1483, 0, 0.9551], ["O", "2a", 0.2525, 0, 0.2443], ["O", "2a", 0.2565, 0, 0.7516], ["O", "2a", 0.3372, 0, 0.0496], ["O", "2a", 0.3528, 0, 0.5552], ["O", "2a", 0.451, 0, 0.8453], ["O", "2a", 0.4645, 0, 0.3498], ["O", "2a", 0.5421, 0, 0.6475], ["O", "2a", 0.5492, 0, 0.155], ["O", "2a", 0.6535, 0, 0.4437], ["O", "2a", 0.6625, 0, 0.9509], ["O", "2a", 0.7382, 0, 0.2491], ["O", "2a", 0.7463, 0, 0.7557], ["O", "2a", 0.8514, 0, 0.0447], ["O", "2a", 0.865, 0, 0.5488], ["O", "2a", 0.9357, 0, 0.8505], ["O", "2a", 0.9502, 0, 0.3545], ["O", "4b", 0.0055, 0.2743, 0.2482], ["O", "4b", 0.0986, 0.2253, 0.5499], ["O", "4b", 0.1045, 0.2256, 0.0487], ["O", "4b", 0.1974, 0.2742, 0.3508], ["O", "4b", 0.2041, 0.2753, 0.8495], ["O", "4b", 0.2965, 0.2259, 0.1513], ["O", "4b", 0.3042, 0.2287, 0.6462], ["O", "4b", 0.3957, 0.274, 0.9519], ["O", "4b", 0.4064, 0.2737, 0.4477], ["O", "4b", 0.4963, 0.2367, 0.7521]], "relaxed_in": "r²SCAN", "starting_structure": "a calculated one from the Materials Project"}, "values": {"band_gap_eV": 2.91, "gap_type": "direct", "valence_top_at": "Γ", "conduction_bottom_at": "Γ", "least_direct_gap_eV": 2.91, "band_gap_with_spin_orbit_eV": 2.91}, "ground_state": {"method": "r²SCAN", "program": "dft", "energy_above_hull_meV_per_atom": 35, "band_gap_eV": 1.96, "magnetic_order": "none"}, "notes_on_the_results": {"notes": ["Spin–orbit coupling doesn't change the gap in r²SCAN on this structure, and so is taken not to change HSE06's."]}, "run_times": {"this_property": ["HSE06 single point with band energies (70 atoms, 9 k-points, bands at 5 k-points): 59 s on 32 vCPUs (AMD EPYC).", "r²SCAN+SOC single point with band energies (70 atoms, 15 k-points, with a search for the band edges over many further k-points): 7.5 min on 16 vCPUs (AMD EPYC).", "Together these used 2.5 vCPU-hours.", "Of these, the runs added for a study of the band edges with spin–orbit coupling (methods run: r²SCAN+SOC) used 2.0 vCPU-hours.", "A calculation may also rest on runs that weren't added for it."]}}